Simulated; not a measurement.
{"material": "amorphous SiO₂/largely crystalline HfO₂ with an oxide layer of 50% Ho and 50% Tl", "family": "dipole layers between amorphous silica and largely crystalline hafnia", "design": {"dopant": "Ho", "codopant": "Tl", "share": 50}, "added_cations_1e14_per_cm2": {"Ho": 3.63, "Tl": 3.63}, "method": "Learned potentials made this structure. NEP89 quenched the two films, and PET-MAD relaxed them, and then, with every mass set to 25 u, melted the middle of the stack at 5000 K, held it at 3200 K for 4.5 ps, cooled it to 1400 K in 9 ps and then to 100 K, and relaxed it. r²SCAN in our DFT code at 500 eV (PAW, Γ point, dipole correction) then relaxed it for up to 12 steps, towards 0.12 eV/Å. Atoms tagged 0 stayed where the potentials put them, and those tagged 2 moved as one body. The undoped stacks' and crystalline oxides' values were calculated beforehand in our DFT code, with the same PAW files. A threshold shift is the vacuum step of a blank, which is the same stack with a layer of HfO₂, less this stack's. The learned potential is poor for open 4f shells, so it melted Y in place of Ho, and only the DFT relaxation tells the two apart. There Ho is trivalent, with its 4f electrons held in the core, so their levels are left out of the gap.", "check_against_measurements": "This method missed its check: for six elements, differences between mean shifts were 0.32 V off, where 0.25 was allowed and predicting no change gives 0.44. That supports a large change's direction, and not its size. The other quantities are unchecked. No measured shift was compared for Ho. No measured shift was compared for Tl.", "limits": "There is no silicon channel, gate metal or fixed charge, and the layer was put at the interface by hand. The potentials have no explicit long-range electrostatics. PET-MAD's energies favour large dipoles more than r²SCAN's do, so it probably exaggerates differences between layers. The slab's free faces can set its gap. The melt's height is fixed by an assumed volume for each oxide, which the added thickness mostly repeats.", "note": "This is one small glass. Its step scatters from glass to glass by 0.6 to 1.2 V, depending on the layer, so only the mean of many is a prediction. A state's shares are as our DFT code divides it among the atoms, and another division would give other shares.", "caution": "Some of these results are doubtful; see the notes after them.", "zero_of_the_shifts": "The blank only adds HfO₂ to HfO₂, which should shift nothing, yet its vacuum step lies 0.26 ± 0.05 V from that of the stack with no layer, for an unknown cause. So the zero of these shifts is unsure by about that much, and those from the blank were mostly more negative than the measured ones.", "threshold_shift_of_all_cells_V": {"mean": -0.807, "standard_error": 0.076, "cells": 126, "mean_from_the_stack_with_no_layer": -0.536}, "r2SCAN": {"vacuum_step_hafnia_less_silica_eV": 0.056, "slab_gap_eV": 3.357, "highest_filled_state_shares": {"Si": 0.03, "O": 0.63, "Hf": 0.0, "Ho": 0.01, "Tl": 0.32}, "lowest_empty_state_shares": {"Si": 0.02, "O": 0.41, "Hf": 0.09, "Ho": 0.07, "Tl": 0.42}, "threshold_shift_V": -0.452, "largest_force_left_eV_per_angstrom": 0.086, "dopants": {"Ho": {"effective_coordination_number": 4.79, "oxygen_bond_angstrom": 2.212, "share_of_its_oxygens_on_Si": 0.41, "share_of_its_oxygens_on_Hf": 0.71}, "Tl": {"effective_coordination_number": 2.77, "oxygen_bond_angstrom": 2.515, "share_of_its_oxygens_on_Si": 0.55, "share_of_its_oxygens_on_Hf": 0.64}}, "Si_O_Si_bridges": 41, "oxygens_on_one_Si": 14, "O_O_bonds": 0}, "structure_from_the_learned_potentials": {"cell_angstrom": [10.5, 10.5, 30.0], "elements": "Si O O Si Si Si Si O O Si Si O Si O O O O O O Si O O Si O O O O Si O Si O Si O O O O O O Si O O O Si O Si O Si Si O Si O Si Si O O Si O O O O O O O Si O Si O O O O O O O O O O Hf O O O O O O Hf Hf O Hf Hf Hf Hf O Hf O O Hf Hf Hf O O O O O O Hf Hf O O O O O O O Hf O O Hf O O O O O Hf O Hf O O O O O O O Hf O Hf O Hf Hf O O O Hf O Hf Hf Ho Tl O O O Ho Ho Tl Tl O O Ho O O O Tl", "tags": "1110011111001010100011011001101010001010101110000111001010011011011101011112112112111111121112112111212211211121221112212111221212211211211122111111111111111111", "positions_angstrom": [[1.869, 9.527, 12.652], [4.955, 5.125, 10.198], [1.719, 7.897, 12.561], [3.596, 3.694, 6.505], [5.059, 10.08, 8.324], [9.156, 3.291, 11.712], [9.075, 4.42, 14.678], [0.553, 10.246, 12.081], [1.157, 1.211, 15.385], [1.22, 7.343, 11.085], [6.963, 6.134, 8.092], [6.933, 4.547, 8.382], [9.717, 0.181, 11.22], [4.485, 0.013, 5.114], [9.399, 1.707, 11.731], [4.47, 0.942, 7.628], [0.636, 2.378, 17.621], [0.477, 1.61, 7.772], [4.698, 9.013, 7.177], [1.615, 8.083, 6.963], [10.147, 7.446, 11.121], [10.211, 5.722, 9.222], [4.222, 6.594, 6.457], [0.026, 4.027, 11.298], [8.009, 3.664, 10.635], [10.227, 4.294, 7.114], [6.672, 10.283, 8.491], [3.53, 8.802, 10.57], [3.812, 7.261, 18.702], [5.058, 1.201, 6.111], [0.608, 8.265, 15.239], [3.952, 9.093, 5.713], [10.034, 0.072, 9.632], [4.401, 7.62, 5.177], [2.312, 8.982, 5.754], [0.42, 6.954, 6.891], [2.095, 8.263, 10.038], [8.428, 6.353, 7.389], [4.387, 3.647, 9.645], [5.656, 6.439, 7.2], [6.473, 6.462, 12.104], [4.059, 3.789, 8.052], [2.674, 0.633, 15.175], [3.408, 3.122, 10.757], [7.203, 3.249, 9.285], [4.502, 2.638, 5.66], [7.608, 0.792, 7.592], [0.862, 3.185, 7.589], [8.03, 2.126, 8.464], [5.657, 6.464, 10.692], [2.389, 10.038, 14.045], [0.747, 4.789, 10.077], [9.959, 5.845, 7.63], [2.048, 3.235, 6.488], [8.45, 9.799, 11.655], [10.395, 0.1, 8.025], [8.725, 3.917, 13.157], [1.39, 3.783, 9.015], [3.802, 5.15, 5.856], [4.344, 9.81, 9.672], [3.751, 1.781, 14.867], [8.996, 0.065, 7.163], [9.83, 3.158, 15.383], [4.053, 6.544, 17.226], [0.916, 9.347, 7.764], [0.75, 2.645, 16.037], [5.755, 2.687, 9.712], [6.781, 6.921, 9.549], [6.688, 1.162, 6.276], [1.758, 5.83, 10.808], [2.917, 7.122, 7.372], [4.511, 7.588, 10.938], [1.502, 0.827, 20.721], [1.301, 3.644, 20.364], [9.649, 9.606, 19.975], [6.74, 0.229, 24.886], [7.163, 5.195, 17.436], [1.023, 8.056, 20.581], [8.67, 6.006, 23.246], [3.968, 10.488, 20.894], [6.378, 0.662, 16.329], [9.934, 3.965, 22.504], [4.542, 4.795, 14.705], [3.949, 3.476, 16.029], [7.124, 1.785, 17.804], [5.483, 8.557, 14.666], [2.993, 0.884, 19.223], [5.331, 6.961, 20.234], [0.232, 2.298, 21.506], [5.268, 5.806, 23.755], [3.707, 5.156, 20.198], [5.58, 2.255, 21.916], [8.979, 7.381, 21.018], [3.58, 9.397, 23.714], [6.002, 10.046, 20.015], [10.286, 5.919, 21.958], [7.607, 7.584, 22.54], [3.84, 2.55, 20.63], [3.479, 2.47, 17.997], [8.894, 1.176, 17.056], [6.652, 4.807, 24.729], [9.881, 8.927, 17.388], [0.372, 7.507, 23.01], [5.5, 9.848, 23.695], [2.2, 6.634, 19.878], [8.228, 3.654, 17.994], [7.414, 2.672, 22.796], [6.175, 6.064, 21.946], [3.214, 7.513, 16.265], [6.107, 5.385, 19.137], [1.992, 2.469, 22.63], [8.791, 6.496, 17.608], [2.744, 0.541, 22.458], [6.066, 7.876, 23.866], [7.561, 0.33, 19.09], [9.91, 7.738, 19.114], [3.624, 5.014, 17.469], [6.386, 0.261, 22.078], [4.626, 4.093, 22.732], [6.263, 8.454, 21.267], [3.514, 6.537, 24.258], [2.855, 3.997, 21.745], [5.78, 3.489, 17.188], [9.993, 0.502, 18.533], [8.549, 9.263, 23.157], [9.893, 0.797, 22.601], [3.218, 9.811, 11.788], [8.905, 2.393, 24.835], [1.218, 7.223, 18.116], [1.841, 5.632, 22.223], [4.46, 1.283, 23.282], [9.469, 7.367, 15.742], [1.919, 3.71, 15.737], [8.182, 0.922, 23.716], [6.081, 8.369, 18.843], [10.226, 9.277, 21.92], [8.306, 4.048, 23.931], [9.648, 2.073, 19.824], [3.546, 7.488, 21.3], [5.625, 6.598, 16.694], [2.464, 7.665, 23.013], [1.459, 9.596, 22.762], [4.687, 3.72, 19.065], [1.637, 8.753, 16.839], [10.244, 3.921, 18.784], [5.04, 2.984, 12.51], [1.469, 10.311, 18.268], [3.166, 10.173, 16.377], [7.677, 4.978, 15.356], [8.35, 7.759, 12.081], [5.296, 9.336, 16.754], [2.093, 5.301, 13.658], [5.594, 10.312, 13.185], [6.148, 2.465, 19.84], [0.102, 5.816, 19.869], [5.987, 6.521, 14.399], [8.175, 7.678, 14.298], [4.717, 0.102, 18.533], [10.096, 5.671, 14.826], [8.518, 0.389, 14.85]]}, "structure_after_r2SCAN": {"cell_angstrom": [10.5, 10.5, 30.0], "elements": "Si O O Si Si Si Si O O Si Si O Si O O O O O O Si O O Si O O O O Si O Si O Si O O O O O O Si O O O Si O Si O Si Si O Si O Si Si O O Si O O O O O O O Si O Si O O O O O O O O O O Hf O O O O O O Hf Hf O Hf Hf Hf Hf O Hf O O Hf Hf Hf O O O O O O Hf Hf O O O O O O O Hf O O Hf O O O O O Hf O Hf O O O O O O O Hf O Hf O Hf Hf O O O Hf O Hf Hf Ho Tl O O O Ho Ho Tl Tl O O Ho O O O Tl", "tags": "1110011111001010100011011001101010001010101110000111001010011011011101011112112112111111121112112111212211211121221112212111221212211211211122111111111111111111", "positions_angstrom": [[1.809, 9.466, 12.622], [4.914, 5.066, 10.237], [1.687, 7.84, 12.571], [3.596, 3.694, 6.505], [5.059, 10.08, 8.324], [9.089, 3.202, 11.719], [8.95, 4.115, 14.779], [0.488, 10.193, 12.086], [1.026, 0.866, 15.532], [1.157, 7.228, 11.144], [6.963, 6.134, 8.092], [6.933, 4.547, 8.382], [9.649, 0.097, 11.213], [4.485, 0.013, 5.114], [9.283, 1.612, 11.711], [4.47, 0.942, 7.628], [0.466, 2.131, 17.689], [0.477, 1.61, 7.772], [4.698, 9.013, 7.177], [1.615, 8.083, 6.963], [10.079, 7.27, 11.27], [10.23, 5.72, 9.222], [4.222, 6.594, 6.457], [-0.05, 3.918, 11.255], [7.942, 3.64, 10.665], [10.227, 4.294, 7.114], [6.672, 10.283, 8.491], [3.454, 8.731, 10.536], [3.605, 6.84, 18.83], [5.058, 1.201, 6.111], [0.438, 7.936, 15.371], [3.952, 9.093, 5.713], [10.01, 0.034, 9.626], [4.401, 7.62, 5.177], [2.312, 8.982, 5.754], [0.42, 6.954, 6.891], [2.008, 8.145, 10.052], [8.428, 6.353, 7.389], [4.372, 3.603, 9.64], [5.656, 6.439, 7.2], [6.404, 6.398, 12.148], [4.059, 3.789, 8.052], [2.542, 0.294, 15.317], [3.352, 3.006, 10.674], [7.181, 3.241, 9.287], [4.502, 2.638, 5.66], [7.608, 0.792, 7.592], [0.862, 3.185, 7.589], [8.03, 2.126, 8.464], [5.614, 6.414, 10.717], [2.341, 9.866, 14.04], [0.711, 4.737, 10.102], [9.959, 5.845, 7.63], [2.048, 3.235, 6.488], [8.426, 9.656, 11.647], [10.395, 0.1, 8.025], [8.691, 3.79, 13.192], [1.39, 3.783, 9.015], [3.802, 5.15, 5.856], [4.271, 9.73, 9.618], [3.66, 1.414, 15.072], [8.996, 0.065, 7.163], [9.677, 2.793, 15.407], [3.875, 6.156, 17.349], [0.916, 9.347, 7.764], [0.611, 2.339, 16.107], [5.738, 2.651, 9.681], [6.737, 6.875, 9.566], [6.688, 1.162, 6.276], [1.716, 5.723, 10.903], [2.917, 7.122, 7.372], [4.464, 7.545, 10.928], [1.305, 0.4, 20.859], [1.084, 3.206, 20.519], [9.451, 9.173, 20.116], [6.528, -0.217, 25.027], [6.962, 4.798, 17.537], [0.808, 7.615, 20.731], [8.458, 5.559, 23.387], [3.782, 10.092, 21.038], [6.219, 0.224, 16.484], [9.722, 3.519, 22.645], [4.47, 4.464, 14.785], [3.81, 3.161, 16.087], [6.926, 1.383, 17.96], [5.288, 8.148, 14.835], [2.808, 0.531, 19.37], [5.116, 6.532, 20.376], [0.019, 1.852, 21.664], [5.055, 5.359, 23.896], [3.483, 4.727, 20.324], [5.364, 1.817, 22.063], [8.781, 6.945, 21.165], [3.368, 8.95, 23.855], [5.783, 9.622, 20.149], [10.077, 5.473, 22.105], [7.394, 7.137, 22.68], [3.632, 2.136, 20.746], [3.288, 2.087, 18.116], [8.718, 0.815, 17.221], [6.44, 4.36, 24.87], [9.685, 8.554, 17.536], [0.16, 7.06, 23.151], [5.288, 9.402, 23.836], [1.987, 6.214, 20.005], [8.017, 3.275, 18.141], [7.202, 2.226, 22.937], [5.95, 5.623, 22.074], [2.988, 7.096, 16.397], [5.892, 4.989, 19.232], [1.78, 2.022, 22.771], [8.554, 6.145, 17.738], [2.532, 0.094, 22.599], [5.853, 7.43, 24.007], [7.345, -0.084, 19.236], [9.691, 7.302, 19.261], [3.448, 4.623, 17.573], [6.173, -0.185, 22.219], [4.414, 3.646, 22.873], [6.086, 8.015, 21.387], [3.301, 6.091, 24.398], [2.642, 3.559, 21.885], [5.599, 3.086, 17.294], [9.79, 0.064, 18.682], [8.336, 8.816, 23.298], [9.68, 0.351, 22.742], [3.126, 9.775, 11.726], [8.692, 1.946, 24.976], [1.006, 6.853, 18.257], [1.628, 5.185, 22.364], [4.248, 0.837, 23.423], [9.28, 7.062, 15.912], [1.787, 3.377, 15.741], [7.97, 0.475, 23.857], [5.845, 7.967, 18.967], [10.016, 8.826, 22.072], [8.094, 3.602, 24.072], [9.459, 1.64, 19.955], [3.334, 7.056, 21.436], [5.437, 6.222, 16.797], [2.251, 7.218, 23.154], [1.246, 9.149, 22.903], [4.485, 3.317, 19.181], [1.448, 8.389, 16.994], [10.017, 3.482, 18.961], [4.733, 2.561, 12.489], [1.279, 9.98, 18.367], [2.992, 9.733, 16.444], [7.519, 4.611, 15.44], [8.288, 7.66, 12.215], [5.103, 8.941, 16.905], [1.967, 5.605, 14.178], [5.465, 9.903, 13.377], [5.943, 2.059, 19.971], [-0.106, 5.39, 19.994], [5.894, 6.182, 14.478], [8.043, 7.375, 14.42], [4.493, -0.296, 18.66], [9.952, 5.349, 15.092], [8.348, 0.136, 14.996]]}, "notes_on_the_results": {"known_limit": "Where our DFT code holds a lanthanide's 4f shell in the core, it uses pslibrary's PAW files with an added f projector. That projector was set by agreement with VASP, so a repeat in VASP isn't wholly independent. "}, "run_times": ["melt and quench of 2 cells with the learned potential PET-MAD, 64 runs (160 atoms): 2,707 to 10,926 s each on 4 vCPUs (AMD EPYC, Intel Xeon).", "r²SCAN relaxation in our DFT code, 126 runs (160 atoms): 123 to 1,698 s each on 16 vCPUs (AMD EPYC, Intel Xeon).", "HSE06 single point in our DFT code, 4 runs (160 atoms): 469 to 783 s each on 16 vCPUs (AMD EPYC, Intel Xeon)."]}